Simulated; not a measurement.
{"formula": "Ge5Te6", "space_group": "R-3m", "property": "phonon-limited electrical resistivity", "method": {"name": "Harmonic phonons and their coupling to the electrons by linear response in r²SCAN, without spin–orbit coupling, and then the Boltzmann equation, whose result our own script scales to the converged plasma energy", "program": "dft", "known_error": "In our tests it gave 0.35 to 1.6 times the measured resistivities of 37 compounds, and typically 0.85 times."}, "notes": ["The mesh of phonons stands for a supercell 16 Å wide. The electrons' smearing of 0.4 eV, with which the phonons were calculated, can hide a weak charge-density wave. For the sums over the Fermi surface, the phonons and their coupling were interpolated onto a much denser mesh.", "The resistivity that is given without an axis is the inverse of the conductivity's mean over directions, the mean free path is a mean too, and the plasma energy a root mean square.", "In our tests on 20 superconductors, λ in r²SCAN was typically 1.5 times the value inferred from experiment."], "caution": "Some of these results are doubtful; see the notes after them.", "values": {"resistivity_300K_microohm_cm": 110, "resistivity_by_axis_300K_microohm_cm": {"a": 88, "c": 180}, "resistivity_rise_300K_percent_per_K": 0.34, "resistivity_77K_microohm_cm": 23, "resistivity_of_8nm_wire_along_best_of_three_axes_300K_microohm_cm": 110, "current_weighted_mean_free_path_300K_nm": 2.8, "drude_lifetime_300K_fs": 4.8, "electronic_thermal_conductivity_by_wiedemann_franz_300K_W_per_m_K": 6.9, "plasma_energy_eV": 3.1, "plasma_energy_by_axis_eV": {"a": 3.4, "c": 2.4}, "root_mean_square_fermi_speed_1e6_m_per_s": 0.41, "states_of_both_spins_at_fermi_level_per_eV_per_atom": 0.62, "electron_phonon_coupling_lambda": 0.89, "transport_electron_phonon_coupling": 0.89, "phonon_energy_below_which_half_of_the_transport_coupling_lies_meV": 8.7, "phonon_energy_below_which_half_of_the_resistivity_at_77K_lies_meV": 8.2}, "structure": {"cell": {"a": 4.071, "c": 62.093}, "sites": [["Ge", "3a", 0, 0, 0], ["Ge", "6c", 0, 0, 0.2754], ["Ge", "6c", 0, 0, 0.451], ["Te", "6c", 0, 0, 0.0833], ["Te", "6c", 0, 0, 0.1918], ["Te", "6c", 0, 0, 0.3609]], "relaxed_in": "r²SCAN+rVV10", "starting_structure": "a calculated one, made by putting other elements into a structure from the Materials Project or the Crystallography Open Database and relaxing it with the learned potential PET-OMat"}, "ground_state": {"method": "r²SCAN+rVV10", "program": "dft", "energy_above_hull_meV_per_atom": 24, "magnetic_order": "none"}, "notes_on_the_results": {"notes": ["A separate calculation in PBEsol, with spin–orbit coupling, gave 60 μΩ cm at 300 K, so either value may be well off.", "The values aren't for the structure given, but for the one to which it relaxes again in r²SCAN without dispersion forces, where its volume is 2.9% larger.", "The density of states is averaged over much less than 0.1 eV, and a mean over that range differs from it.", "In μΩ cm, the resistivity is 1207 times the transport coupling, λ_tr, over the square of the plasma energy in eV, times 0.99 for how fully 300 K excites the phonons, and times 0.96 for the rest: the current favours the states that scatter least, and the bands change within kT of the Fermi level. The rise with temperature and the value at 77 K are by Ziman's formula, which at 77 K lay 10 to 80% above the full Boltzmann equation in our tests.", "The mean free path is so short that a real crystal's resistivity would begin to saturate, below the value given. The wire is a square one along a, the best of three directions at right angles, whose walls scatter every electron diffusely. Wires in other directions may differ: in our two tests on cubic metals, they gave up to 7% more in NiAl, and about twice as much in ReO₃.", "The mean free path isn't scaled to the converged plasma energy, and its convergence with the mesh for the Fermi surface wasn't checked. With an eighth of the points on the mesh for the Fermi surface, the resistivity comes out 3% higher, and changes by up to 3% along single directions, and the wire's differs by 2%. The full mesh's density of states is within 3% of the converged one. The phonons' own mesh wasn't refined. At q = (0, 0, 1.5) and q = (0.5, 0, 0.5) in the reciprocal axes of the cell that is given, where a distortion would double the primitive cell, the phonons are merely interpolated, so an instability there could be missed."]}, "run_times": {"this_property": ["r²SCAN single point (11 atoms, 49 k-points): 10 s on 4 vCPUs (Intel Xeon).", "r²SCAN relaxation, 2 runs (11 atoms): 19 s (169 k-points, 12 steps) and 28 s (361 k-points, 6 steps) on 16 vCPUs (Intel Xeon).", "r²SCAN DFPT electron–phonon coupling with its ground state, Boltzmann resistivity and Eliashberg equations (11 atoms, 128 k-points, 16-point q-mesh, 3,456-point fine k- and q-mesh): 28 min on 60 vCPUs (Intel Xeon).", "Together these used 28 vCPU-hours."]}}